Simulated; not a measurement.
{"formula": "LiGaO2", "space_group": "Pna2_1", "property": "the electronic and static permittivities, Born charges and optical vibrations at Γ", "method": {"name": "the dielectric response, starting from the crystal as relaxed in RPBE", "program": "our DFT code", "run_in": "RPBE", "as_run": ["Our DFT code calculated the response to a field and the vibrations at Γ by perturbation theory in RPBE, for the relaxed crystal."], "by_quantity": ["birefringence: RPBE, of the electrons alone, at long wavelengths; in size", "refractive index: RPBE, of the electrons alone, at long wavelengths"], "in_general": "Perturbation theory gives the electronic permittivity and, except in most magnets, the Born charges. Where it can't take the ground state's functional, another stands in. Harmonic vibrations give the ions' part. Against measurements, r²SCAN's electronic permittivity was typically 5% off (HSE06's 2%), at worst 31% high or 66% low, and the top frequency 3%. Across 120 crystals, r²SCAN's static permittivity was typically 4% off below 20, and 21% above. Our DFT code gives the electrons' response and force constants. A repeat uses VASP. Our own scripts take slopes where runs give only forces or Berry phases, impose symmetry and sum rules, find the modes, and apply Gonze and Lee's formulas."}, "notes": ["Our DFT code calculated the response to a field and the vibrations at Γ by perturbation theory in RPBE, for the relaxed crystal."], "structure": {"cell": {"a": 5.52, "b": 6.526, "c": 5.154}, "sites": [["Li", "4a", 0.083, 0.1247, 0], ["Ga", "4a", 0.0798, 0.6261, -0.0045], ["O", "4a", 0.0679, 0.6122, 0.6287], ["O", "4a", 0.0942, 0.1388, 0.6035]], "relaxed_in": "RPBE", "starting_structure": "a measured one from the Crystallography Open Database"}, "values": {"electronic_permittivity": 3.29, "static_permittivity": 7.6, "refractive_index": 1.815, "birefringence": 0.039, "lowest_optical_vibration_at_Γ_in_cm⁻¹": 123, "highest_vibration_at_Γ_without_the_longitudinal_shift_in_cm⁻¹": 656, "highest_vibration_at_Γ_with_the_longitudinal_shift_in_cm⁻¹": 713}, "notes_on_the_results": {"notes": ["Electronic permittivity ε∞, with the ions held: 3.34 along a, 3.20 along b and 3.33 along c, with a mean of 3.29. Well below the gap and above the vibrations, the mean gives a refractive index of 1.815, and the birefringence is 0.039.", "Born charges in e, as means over directions: Li +1.05, Ga +2.67, O1 −1.86 (principal values −2.48, −1.66 and −1.42), O2 −1.87 (principal values −2.48, −1.67 and −1.45). For a shift and a field along c they are +1.06, +2.73, −2.27 and −1.53.", "Static permittivity, with the ions free and the cell held: 7.59 along a, 6.96 along b and 8.21 along c, with a mean of 7.59. Of the 4.29 that the ions add to the mean, 0.57 comes from the vibration at 473 cm⁻¹ (kinetic energy 77% O and 22% Ga), 0.56 from that at 366 cm⁻¹ (72% Li and 26% O) and 0.54 from that at 348 cm⁻¹ (87% Li and 10% O). The lowest vibration that adds 0.1 or more is at 276 cm⁻¹ (73% O and 20% Ga), and adds 0.15. The polar vibrations' mean frequency, weighted by what each adds and taken over inverse squares, is 385 cm⁻¹. That leaves out those under 276 cm⁻¹, which together add only 0.08.", "Optical vibrations at Γ, without the longitudinal shift, run from 123 to 656 cm⁻¹, and number 45. The lowest one's kinetic energy is 81% Ga and 17% O, and the highest one's 99% O. With the field that a long polar wave brings, the highest frequency in any direction is 713 cm⁻¹, and that vibration's kinetic energy is 78% O and 14% Ga."]}, "run_times": {"this_calculation": ["Our DFT code, RPBE DFPT Γ-point phonons, permittivity and Born charges with their ground state (16 atoms, 48 k-points, 192-point k-mesh for the field's response in a reduced basis): 60 s on 16 vCPUs (AMD EPYC)."]}}